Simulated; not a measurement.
{"formula": "MgHfIr4Zn2", "space_group": "P4/mmm", "property": "Mössbauer parameters", "of": {"nucleus": "193Ir"}, "method": {"name": "r²SCAN", "program": "dft", "known_error": "These runs use's own PAW data, which differ from the ground state's."}, "notes": ["Spin–orbit coupling is left out, which can move the gradients at and beside Hf and Ir. In our tests it moved some heavy elements' by next to nothing, and Bi's in Bi₂Se₃ by over half."], "structure": {"cell": {"a": 4.368, "c": 6.175}, "sites": [["Mg", "1a", 0, 0, 0], ["Hf", "1d", 0.5, 0.5, 0.5], ["Ir", "4i", 0, 0.5, 0.2429], ["Zn", "1b", 0, 0, 0.5], ["Zn", "1c", 0.5, 0.5, 0]], "relaxed_in": "r²SCAN", "starting_structure": "a calculated one from the Open Quantum Materials Database"}, "values": {"sites": {"Ir": {"isomer_shift_mm_per_s": -0.4, "quadrupole_splitting_mm_per_s": -0.25, "Vzz_1e21_V_per_m2": -1.57, "asymmetry": 0.27, "Vzz_axis": "at right angles to c"}}}, "ground_state": {"method": "r²SCAN", "program": "dft", "energy_above_hull_meV_per_atom": 54, "magnetic_order": "none"}, "notes_on_the_results": {"notes": ["The parameters are for atoms at rest. Velocities are for the γ ray of 73 keV. The splitting has the sign of eQVzz, for the ground level's tabulated quadrupole moment Q of +751 mb (Stone, IAEA, INDC(NDS)-0833, 2021).", "At Ir, a coarser mesh of k-points changes the quadrupole splitting by 0.03 mm/s.", "By Löwdin's projections in the DFT code, Ir's d orbitals hold 8.34 electrons, and dxy + dx²−y² − (dxz + dyz)/2 − dz² is −0.09, with z along the axis of Vzz. These counts move charge from anions to cations, so they compare only between sites with like neighbours, and to about 0.03 electron. A positive imbalance makes Vzz more positive, but uneven p orbitals, which aren't counted, often outweigh it.", "The isomer shift is against Ir metal, from the density at the nucleus by a straight line that is fitted to the measured shifts of 7 sites. So few sites make the known error itself unsure, and five of them are complex ions, which we calculated in salts of our own choice."]}, "run_times": {"this_property": ["r²SCAN single point with electric field gradients (8 atoms, 3,380 k-points): 50 s on 4 vCPUs (Intel Xeon).", "r²SCAN single point with electric field gradients on a coarser k-mesh as a check (8 atoms, 1,694 k-points): 52 s on 4 vCPUs (Intel Xeon).", "r²SCAN single point (8 atoms, 720 k-points): 12 s on 4 vCPUs (AMD EPYC).", "Together these used 7.6 vCPU-minutes."]}}